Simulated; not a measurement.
{"formula": "YCuMgTe3", "space_group": "P2_1/m", "property": "band gap", "method": {"name": "HSE06, without phonons or spin–orbit coupling, but for the values that name the coupling", "program": "dft", "known_error": "In our tests on 80 compounds of Cu or Ag, HSE06 missed the measured gap by 0.35 eV on average, and was usually too narrow."}, "notes": ["HSE06's band edges were sought on its k-mesh, at points where the ground state's bands lie at or near their edges, and where its own levels pointed to a narrower gap. So a place that symmetry doesn't fix is usually taken from those bands, and is only rough.", "The change that spin–orbit coupling makes to the gap is from HSE06 made self-consistent with it.", "Coordinates of k are in the reciprocal axes of the conventional cell."], "values": {"band_gap_eV": 1.01, "gap_type": "indirect", "valence_top_at": "Γ", "conduction_bottom_at": "zone-boundary point k = (0, 0, 0.5)", "least_direct_gap_eV": 1.12, "least_direct_gap_at": "near k = (0.01, 0, 0.29)", "band_gap_with_spin_orbit_eV": 0.88, "least_direct_gap_with_spin_orbit_eV": 1.04}, "structure": {"cell": {"a": 8.207, "b": 4.079, "c": 9.642, "beta": 100.1}, "sites": [["Y", "2e", 0.1862, 0.25, 0.2743], ["Cu", "2e", 0.063, 0.25, 0.5702], ["Mg", "2e", 0.6619, 0.25, 0.1592], ["Te", "2e", 0.0822, 0.25, 0.8454], ["Te", "2e", 0.5947, 0.25, 0.8518], ["Te", "2e", 0.7399, 0.25, 0.4745]], "relaxed_in": "r²SCAN+rVV10", "starting_structure": "a calculated one from the Alexandria database"}, "ground_state": {"method": "r²SCAN+rVV10", "program": "dft", "energy_above_hull_meV_per_atom": 28, "band_gap_eV": 0.58, "band_gap_with_spin_orbit_eV": 0.49, "magnetic_order": "none"}, "run_times": {"this_property": ["HSE06 single point with band energies, 2 runs (12 atoms): 17 s (12 k-points, bands at 2 k-points) and 45 s (48 k-points, bands at 4 k-points) on 16 vCPUs (AMD EPYC).", "HSE06 single point (12 atoms, 48 k-points): 3.5 min on 16 vCPUs (AMD EPYC).", "HSE06+SOC single point with band energies (12 atoms, 12 k-points, bands at 2 k-points): 78 s on 32 vCPUs (AMD EPYC).", "Together these used 1.9 vCPU-hours."]}}